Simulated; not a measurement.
{"formula": "Sr2Pd3InGe4", "space_group": "P-4m2", "property": "Bader charges", "method": {"name": "r²SCAN, with Bader's analysis of the density", "program": "our DFT code", "known_error": "In our tests on over 100 crystals, our DFT code's and VASP's mean charges of an element differed by 0.01 e in the median, and by about 0.3 e at most, in perchlorates, where our DFT code's match a calculation with all the electrons."}, "notes": ["Sites are numbered by element in the order of the structure's list, and are given only where an element's atoms differ by 0.05 e or more.", "A Bader charge is not an oxidation state: in a salt it's usually smaller, and in an alloy it also counts how the atoms share the space.", "Our own script averages the atoms' charges, and gives any maximum of the density on a bond between two like atoms of a non-metal or metalloid to those atoms.", "Electrons between the atoms, as in an electride, count as an atom's unless the density has a maximum there."], "values": {"mean_charges_e": {"Sr": 1.4, "Pd": -0.74, "In": 0.3, "Ge": -0.22}, "charges_of_unlike_sites_e": {"Pd1": -0.62, "Pd2": -0.8, "Ge1": 0.04, "Ge2": 0.02, "Ge3": -0.47}, "mean_basin_volumes_Å3": {"Sr": 18.5, "Pd": 22.1, "In": 21.1, "Ge": 20.6}}, "structure": {"cell": {"a": 4.375, "c": 10.807}, "sites": [["Sr", "2g", 0, 0.5, 0.2592], ["Pd", "1a", 0, 0, 0], ["Pd", "2g", 0, 0.5, 0.6199], ["In", "1b", 0.5, 0.5, 0], ["Ge", "1c", 0.5, 0.5, 0.5], ["Ge", "1d", 0, 0, 0.5], ["Ge", "2g", 0, 0.5, 0.8514]], "relaxed_in": "r²SCAN", "starting_structure": "a calculated one from the Alexandria database"}, "ground_state": {"method": "r²SCAN", "program": "our DFT code", "energy_above_hull_meV_per_atom": 34, "magnetic_order": "none"}, "run_times": {"this_property": ["Our DFT code, r²SCAN single point with Bader charges (10 atoms, 432 k-points): 24 s on 4 vCPUs (AMD EPYC)."]}}